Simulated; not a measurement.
{"formula": "Na4Fe2O5", "space_group": "P2_1/c", "property": "refractive index and optical absorption", "method": {"name": "r²SCAN+U by independent particles, moved to HSE06's gap, without excitons, local fields, phonons or spin–orbit coupling", "program": "dft", "known_error": "We have no test on magnets, and in our tests on 54 other crystals with direct gaps over 1.2 eV, it missed the refractive index measured below the gap by 3% on average."}, "notes": ["In a magnet one shift for all transitions is crude, and those within an ion's own shell, which colour many such crystals, are missing.", "The onsets share the error of HSE06's gap. In our tests on 44 magnetic insulators of 3d metals, HSE06 missed the measured gap, mostly an edge of absorption, by 0.7 eV on average, and was usually too wide.", "The remaining notes are on the crystal's structure and ground state.", "In our tests on oxides, the gap in r²SCAN with a U missed measured ones by 0.5 eV on average, and was about as often too wide as too narrow.", "r²SCAN+U can choose the wrong magnetic order, or give one to a crystal that really has none."], "structure": {"cell": {"a": 9.084, "b": 5.669, "c": 12.959, "beta": 118.18}, "sites": [["Na", "4e", 0.1064, 0.1142, 0.1239], ["Na", "4e", 0.2006, 0.5924, 0.0382], ["Na", "4e", 0.3038, 0.0732, 0.9647], ["Na", "4e", 0.3717, 0.6196, 0.8669], ["Fe", "4e", 0.0416, 0.6144, 0.1987], ["Fe", "4e", 0.4557, 0.1589, 0.797], ["O", "4e", 0.0513, 0.2398, 0.9447], ["O", "4e", 0.0807, 0.6697, 0.8213], ["O", "4e", 0.2573, 0.5123, 0.241], ["O", "4e", 0.3903, 0.0645, 0.2025], ["O", "4e", 0.4676, 0.7396, 0.0519]], "relaxed_in": "r²SCAN+U (U = 2.5 eV on Fe)", "starting_structure": "a measured one from the Crystallography Open Database"}, "values": {"refractive_index_at_long_wavelengths": 1.79, "electronic_permittivity": 3.2, "refractive_index_at_589_nm": 1.84, "refractive_index_at_589_nm_by_polarisation": {"at 29° from a": 1.8, "at 57° from c": 1.86, "along b": 1.87}, "birefringence_at_long_wavelengths": 0.055, "birefringence_at_589_nm": 0.064, "abbe_number": 19, "onset_of_direct_absorption_at_1_per_μm_eV": 4.11, "onset_above_band_gap_eV": 0.4, "onset_of_direct_absorption_at_10_per_μm_eV": 4.41, "direct_absorption_at_589_nm_per_μm": 0, "efficiency_of_an_ideal_solar_cell_0.5_μm_thick_by_direct_absorption_percent": 0.0}, "ground_state": {"method": "r²SCAN+U", "program": "dft", "energy_above_hull_meV_per_atom": 9, "magnetic_order": "antiferromagnetic"}, "notes_on_the_results": {"notes": ["Every transition is moved up by 0.97 eV, which makes the least direct gap 3.97 eV, as in HSE06. The band gap in HSE06 is 3.71 eV, and without phonons nothing is absorbed between the two.", "The transition across r²SCAN+U's least direct gap, at Γ, is weak: its Kane energy 2|p|²/m is 0.24 eV, as a mean over polarisations. The first transition at that point whose mean Kane energy is 1 eV or more lies 2.12 eV higher.", "Some polarisation reaches 1 per μm at 4.00 eV, and at 4.16 eV all of them do, a spread of 0.16 eV. The first polarisation lies at 12° from c and the last at 12° from a, 62° apart.", "Up to 11 eV, the mean ε₂, smoothed by 0.1 eV, has a peak of 4.1 at 5.4 eV."]}, "run_times": {"this_property": ["HSE06 single point with band energies (44 atoms, 12 k-points, bands at 6 k-points, spin-polarised): 68 s on 32 vCPUs (AMD EPYC).", "r²SCAN+U single point with independent-particle optics (44 atoms, 72 k-points, 364 bands, k·p interpolation between the k-points, spin-polarised): 5.0 min on 16 vCPUs (AMD EPYC).", "r²SCAN+U single point with independent-particle optics (44 atoms, 72 k-points, 1 k-point for the optics, 108 empty bands, spin-polarised): 4.2 min on 16 vCPUs (AMD EPYC).", "Together these used 3.1 vCPU-hours."]}}